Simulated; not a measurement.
{"formula": "Li6Mn2O7", "space_group": "P-1", "property": "magnetic ground state among collinear orders", "method": {"name": "r²SCAN+U (U = 1.7 eV on Mn)", "program": "dft", "known_error": "On oxides and halides with a U in our tests, it told rightly whether a magnet has a net moment or is an antiferromagnet in 158 of 184, missed measured ordered moments by 0.3 μB on average, and gave an order to 10 of 11 that really have none. Its competing phases and elements may have used any of our builds. Put on one zero, their energies agreed within 0.13 meV per atom in nine of ten, but about one magnetic run in fifty ended in another state."}, "notes": ["The moments are spins alone, and a site's is that within a sphere whose radius is about 0.4 of its atom's shortest bond.", "In our tests on oxides, the gap in r²SCAN with a U missed measured ones by 0.5 eV on average, and was about as often too wide as too narrow."], "caution": "Some of these results are doubtful; see the notes after them.", "values": {"magnetic_order": "antiferromagnetic", "kind_of_order_is_decided_in_this_method": true, "net_moment_μB_per_formula_unit": 0.0, "site_moments_μB": {"Mn": [2.54, -2.54]}, "list_of_orders": [{"order": "the ground state's order (spins opposed in none of the Mn–Mn pairs at 2.90 Å, all at 3.87 Å, 1/3 at 4.90 Å and all at 4.95 Å)", "energy_meV_per_magnetic_atom": -13.2}, {"order": "spins opposed in none of the Mn–Mn pairs at 2.90 Å, all at 3.87 Å, none at 4.90 Å and all at 4.95 Å", "energy_meV_per_magnetic_atom": -12.9}, {"order": "spins opposed in half of the Mn–Mn pairs at 2.90 Å, all at 3.87 Å, all at 4.90 Å and none at 4.95 Å", "energy_meV_per_magnetic_atom": -11.1}, {"order": "spins opposed in half of the Mn–Mn pairs at 2.90 Å, all at 3.87 Å, 2/3 at 4.90 Å and none at 4.95 Å", "energy_meV_per_magnetic_atom": -10.7}, {"order": "parallel spins", "energy_meV_per_magnetic_atom": 0}]}, "structure": {"cell": {"a": 4.908, "b": 4.94, "c": 5.685, "alpha": 88.2, "beta": 73.24, "gamma": 78.19}, "sites": [["Li", "2i", 0.265, 0.5797, 0.4396], ["Li", "2i", 0.2762, 0.1309, 0.1681], ["Li", "2i", 0.2967, 0.1409, 0.691], ["Mn", "2i", 0.2453, 0.6378, 0.931], ["O", "1a", 0, 0, 0], ["O", "2i", 0.0048, 0.505, 0.771], ["O", "2i", 0.4635, 0.7604, 0.6442], ["O", "2i", 0.4858, 0.717, 0.1192]], "relaxed_in": "r²SCAN+U (U = 1.7 eV on Mn)", "starting_structure": "a calculated one from the Open Quantum Materials Database"}, "ground_state": {"method": "r²SCAN+U", "program": "dft", "energy_above_hull_meV_per_atom": 31}, "notes_on_the_results": {"notes": ["By their coarse meshes of k-points, the list's energies can be several meV off.", "Spins are parallel out to 2.90 Å, and opposed in all of the Mn–Mn pairs at 3.84 Å and in 1/3 at 4.91 Å. The spins form alternating (011) layers, 3.6 Å apart. The pairs that O bridges at over 140° are Mn–O–Mn at 3.84 Å (180°), all opposed.", "This is the lowest state found from 17 collinear starts. The list's distances and energies, per Mn, are from rougher runs with fewer k-points, on the structure relaxed from parallel spins. With the two compared states relaxed and with the full k-points, this state lies 14.2 meV per Mn below parallel spins. The list leaves out further states, from −8.9 up."]}}